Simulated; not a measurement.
{"formula": "ScAg2", "space_group": "I4/mmm", "property": "relaxed structure and formation energy", "method": {"name": "r²SCAN", "program": "dft", "known_error": "On alloys and other crystals with few anions or none in our tests, it missed measured formation enthalpies by 0.05 eV per atom and volumes by 1.5% on average."}, "notes": ["A learned potential took the relaxation's first steps, and DFT finished it. No distortion of lower symmetry was looked for, except any that an order of spins or orbitals brings, so the crystal may be unstable against one.", "The hull is built from a list of measured and predicted phases of these elements, in the same method. Most of those were relaxed by a learned potential and then loosely by DFT, which in a few left the potential's cell as it was.", "In our tests the cohesive energies of 22 transition metals missed by 0.4 eV per atom on average, and a compound carries its elements' errors in proportion.", "The states at the Fermi level are averaged over about 0.1 eV.", "The formation energy is relative to hcp Sc (ferromagnetic in r²SCAN, unlike the real metal; the moments lower it by about 40 meV per atom) and fcc Ag.", "Our list of phases has no other structure of this formula, so none was compared."], "structure": {"cell": {"a": 3.535, "c": 8.911}, "sites": [["Sc", "2a", 0, 0, 0], ["Ag", "4e", 0, 0, 0.3331]], "relaxed_in": "r²SCAN", "before_relaxation": {"source": "a calculated one from the Materials Project", "space_group": "I4/mmm", "cell": {"a": 3.538, "c": 8.926}, "sites": [["Sc", "2a", 0, 0, 0], ["Ag", "4e", 0, 0, 0.3334]]}}, "values": {"formation_energy_eV_per_atom": -0.292, "energy_above_hull_meV_per_atom": 0, "cohesive_energy_eV_per_atom": 3.55, "band_gap_eV": 0.0, "states_at_fermi_level_per_eV_per_atom": 0.37, "unenhanced_sommerfeld_coefficient_mJ_per_K2_per_mol_of_atoms": 0.87, "density_g_per_cm3": 7.78, "volume_Å3_per_atom": 18.55, "magnetic_order": "none", "dimensions_of_bonding": 3, "is_polar": false, "nearest_neighbours_Å": {"Ag–Ag": 2.91, "Sc–Ag": 2.91}, "neighbours": {"Sc": "10 Ag (8 at 2.91 and 2 at 2.97 Å) and 4 Sc at 3.53 Å", "Ag": "5 Ag (4 at 2.91 and 1 at 2.97 Å) and 5 Sc (4 at 2.91 and 1 at 2.97 Å)"}, "lowest_mixture_of_other_formulas": [{"formula": "Sc2Ag3", "space_group": "I4/mmm", "share_of_atoms": 0.556, "formation_energy_eV_per_atom": -0.26, "structure_is_from": "Alexandria"}, {"formula": "ScAg3", "space_group": "Pmmn", "share_of_atoms": 0.444, "formation_energy_eV_per_atom": -0.208, "structure_is_from": "OQMD"}], "energy_above_that_mixture_meV_per_atom": -55}, "measured": ["The measured melting point is 1428 K (assessed by the Alloy Phase Diagram Program)."], "notes_on_the_results": {"notes": ["The relaxed crystal is itself among the listed phases, one from the Materials Project, and the Materials Project or the COD lists a sample in its space group.", "No lower state came from starting with parallel spins."]}, "run_times": {"relaxation_and_ground_state": ["r²SCAN single point, 4 runs (3 atoms): from 1 s (576 k-points, light settings) to 6 s (576 k-points, spin-polarised, light settings) on 4 vCPUs (AMD EPYC), summing to 13 s.", "r²SCAN relaxation (3 atoms, 864 k-points, 5 steps): 10 s on 4 vCPUs (AMD EPYC).", "r²SCAN relaxation (3 atoms, 4,000 k-points, 5 steps): 26 s on 16 vCPUs (AMD EPYC).", "r²SCAN single point with band energies (3 atoms, 864 k-points, bands at 348 k-points): 4 s on 4 vCPUs (AMD EPYC).", "Together these used 8.7 vCPU-minutes."]}}